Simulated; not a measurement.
{"formula": "Sr3YRhO6", "space_group": "R-3c", "property": "spin–orbit splittings at the band edges", "method": {"name": "r²SCAN with spin–orbit coupling", "program": "dft", "known_error": "In our tests on 11 semiconductors with no atom heavier than tellurium, r²SCAN's split-off energies were typically 5% under the measured ones (in Carrier and Wei, arXiv:cond-mat/0403409), while its gaps are usually too narrow, and its spin splittings have had only one test against measurement (Sakano et al., arXiv:1205.3005)."}, "notes": ["The bands, and so the gap, were made self-consistent with spin–orbit coupling, with no atom moved.", "The crystal has an inversion, which with time reversal keeps every level twofold, so no band's spins are split.", "Coordinates of k are in the reciprocal axes of the conventional cell.", "The remaining notes are on the crystal's structure and ground state.", "In our tests on compounds of Rh, Ir, Pd, Pt or Au with oxygen or a halogen, the gap in r²SCAN was typically 30 to 50% narrower than HSE06's, which may itself be too wide."], "structure": {"cell": {"a": 9.774, "c": 11.335}, "sites": [["Sr", "18e", 0.3694, 0, 0.25], ["Y", "6a", 0, 0, 0.25], ["Rh", "6b", 0, 0, 0], ["O", "36f", 0.0225, 0.179, 0.3877]], "relaxed_in": "r²SCAN", "starting_structure": "a calculated one from the Materials Project"}, "values": {"r²SCAN_gap_without_the_coupling_eV": 2.63, "r²SCAN_gap_with_the_coupling_eV": 2.62, "valence_top_at": "zone-boundary point k = (0.5, 0.5, 0)", "conduction_bottom_at": "near k = (0.5, 0, 0.25)", "valence_spin_splitting_meV": 0, "valence_spin_splitting_coefficient_α_eV_Å": 0, "conduction_spin_splitting_meV": 0, "conduction_spin_splitting_coefficient_α_eV_Å": 0}, "ground_state": {"method": "r²SCAN", "program": "dft", "energy_above_hull_meV_per_atom": 0, "magnetic_order": "none"}, "notes_on_the_results": {"notes": ["Without the coupling, neither edge is a threefold level that lies clear of the other bands, so no split-off energy is given."]}, "run_times": {"this_property": ["r²SCAN+SOC single point with band energies (22 atoms, 32 k-points, with a search for the band edges): 5.8 min on 16 vCPUs (AMD EPYC)."]}}